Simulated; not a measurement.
{"formula": "ZnO", "space_group": "R3m", "property": "infrared spectrum", "method": {"name": "r²SCAN, from the harmonic vibrations at Γ and the Born charges", "program": "dft", "known_error": "In our tests of r²SCAN on 200 measured infrared and Raman lines of 41 crystals, half of the frequencies were within 1.6% and nine in ten within 7%, soft ones worst, but no intensity was compared with a measurement."}, "notes": ["By symmetry, the optical modes are 7A1 + 7E, seen in both Raman and infrared spectra.", "Only a few kinds of bond are examined in naming a mode's motion, so it may also stretch others.", "The lines are at their harmonic, transverse frequencies. Stability away from Γ wasn't calculated. Intensities are areas, averaged over directions and for a mole of the formula as it's written. A relative one has the largest as 100. Brackets give the direction of the field that is absorbed. Only the main shares of the kinetic energy are given.", "The remaining notes are on the crystal's structure and ground state.", "The gap of an oxide of Zn, Cd, In or tetravalent Sn in r²SCAN is often half the real one."], "values": {"infrared_active_lines": 14, "strongest_line_cm-1": 394, "its_intensity_km_per_mol": 665, "total_intensity_km_per_mol": 1012, "highest_polar_longitudinal_frequency_cm-1": 563, "lines": [{"frequency_cm-1": 67, "symmetry": "E (⊥ c)", "relative_intensity": 0, "raman_active": true, "kinetic_energy": "Zn 84%, O 16%"}, {"frequency_cm-1": 67, "symmetry": "E (⊥ c)", "relative_intensity": 0, "raman_active": true, "kinetic_energy": "Zn 84%, O 16%"}, {"frequency_cm-1": 89, "symmetry": "E (⊥ c)", "relative_intensity": 0, "raman_active": true, "kinetic_energy": "Zn 86%"}, {"frequency_cm-1": 187, "symmetry": "A1 (∥ c)", "relative_intensity": 0, "raman_active": true, "kinetic_energy": "Zn 88%"}, {"frequency_cm-1": 187, "symmetry": "A1 (∥ c)", "relative_intensity": 0, "raman_active": true, "kinetic_energy": "Zn 88%"}, {"frequency_cm-1": 262, "symmetry": "A1 (∥ c)", "relative_intensity": 0, "raman_active": true, "kinetic_energy": "Zn 99%"}, {"frequency_cm-1": 384, "symmetry": "A1 (∥ c)", "relative_intensity": 51, "raman_active": true, "kinetic_energy": "O 80%, Zn 20%", "motion": "stretches Zn–O"}, {"frequency_cm-1": 394, "symmetry": "E (⊥ c)", "relative_intensity": 100, "raman_active": true, "kinetic_energy": "O 80%, Zn 20%", "motion": "stretches Zn–O"}, {"frequency_cm-1": 412, "symmetry": "E (⊥ c)", "relative_intensity": 0, "raman_active": true, "kinetic_energy": "O 84%, Zn 16%", "motion": "stretches Zn–O"}, {"frequency_cm-1": 412, "symmetry": "E (⊥ c)", "relative_intensity": 0, "raman_active": true, "kinetic_energy": "O 84%, Zn 16%", "motion": "stretches Zn–O"}, {"frequency_cm-1": 429, "symmetry": "E (⊥ c)", "relative_intensity": 0, "raman_active": true, "kinetic_energy": "O 86%", "motion": "stretches Zn–O"}, {"frequency_cm-1": 549, "symmetry": "A1 (∥ c)", "relative_intensity": 0, "raman_active": true, "kinetic_energy": "O 98%", "motion": "stretches Zn–O"}, {"frequency_cm-1": 557, "symmetry": "A1 (∥ c)", "relative_intensity": 0, "raman_active": true, "kinetic_energy": "O 88%", "motion": "stretches Zn–O"}, {"frequency_cm-1": 557, "symmetry": "A1 (∥ c)", "relative_intensity": 0, "raman_active": true, "kinetic_energy": "O 89%", "motion": "stretches Zn–O"}]}, "measured": ["Measured on ZnO (wurtzite, P63mc): zone-centre LO phonon 574 cm⁻¹ (A1, bulk, Raman).", "Measured on ZnO (wurtzite, P63mc): zone-centre LO phonon 574 cm⁻¹ (A1, bulk sample, Raman spectroscopy).", "Measured on ZnO (P63mc): zone-centre LO phonon 591 cm⁻¹ (infrared reflectivity)."], "structure": {"cell": {"a": 3.226, "c": 31.421}, "sites": [["Zn", "3a", 0, 0, 0], ["Zn", "3a", 0, 0, 0.1666], ["Zn", "3a", 0, 0, 0.4167], ["Zn", "3a", 0, 0, 0.5832], ["O", "3a", 0, 0, 0.0629], ["O", "3a", 0, 0, 0.2294], ["O", "3a", 0, 0, 0.4795], ["O", "3a", 0, 0, 0.6461]], "relaxed_in": "r²SCAN", "starting_structure": "a calculated one from the Open Quantum Materials Database"}, "ground_state": {"method": "r²SCAN", "program": "dft", "energy_above_hull_meV_per_atom": 0, "magnetic_order": "none"}, "notes_on_the_results": {"notes": ["The Born charges, as means over directions and each element's atoms, are 2.11 for Zn and −2.11 for O."]}, "run_times": {"this_property": ["r²SCAN DFPT Γ-point phonons, permittivity and Born charges with their ground state (8 atoms, 256 k-points, 1,024-point k-mesh for the density and further k-points of its own for the field's response): 52 s on 16 vCPUs (AMD EPYC)."]}}